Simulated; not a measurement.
{"formula": "Ba5IrSb2", "space_group": "Pnma", "property": "Mössbauer parameters", "of": {"nucleus": "121Sb"}, "method": {"name": "r²SCAN+rVV10", "program": "dft", "known_error": "In our tests its isomer shifts missed 16 measured ones by 0.5 mm/s on average, and its quadrupole couplings missed 83 measured ones of various elements, three of them Sb's, by 10% in the median."}, "notes": ["The parameters are for atoms at rest. Velocities are for the γ ray of 37.13 keV. The coupling is eQVzz, for the ground level's tabulated quadrupole moment Q of −543 mb (Stone, IAEA, INDC(NDS)-0833, 2021).", "The isomer shift is against InSb, from the density at the nucleus by a straight line that is fitted to the measured shifts of 16 sites. In our tests that line put InSb itself at +0.47 mm/s, and not at zero. How well it ranks similar crystals hasn't been tested.", "Spin–orbit coupling is left out, which can move the gradients at and beside Ir and Sb. In our tests it moved some heavy elements' by next to nothing, and Bi's in Bi₂Se₃ by over half."], "values": {"sites": {"Sb": {"isomer_shift_mm_per_s": 1.18, "quadrupole_coupling_mm_per_s": -2.32, "Vzz_1e21_V_per_m2": 5.29, "asymmetry": 0.32, "Vzz_axis": "at 83° to its shortest bond (to Ba)"}}}, "structure": {"cell": {"a": 13.621, "b": 10.127, "c": 8.841}, "sites": [["Ba", "4c", 0.0024, 0.25, 0.0401], ["Ba", "4c", 0.1944, 0.25, 0.628], ["Ba", "4c", 0.2997, 0.25, 0.1448], ["Ba", "8d", 0.0726, 0.5125, 0.315], ["Ir", "4c", 0.0129, 0.25, 0.4415], ["Sb", "8d", 0.1698, 0.0049, 0.9257]], "relaxed_in": "r²SCAN+rVV10", "starting_structure": "a guess, made by putting other elements into another crystal's structure, and relaxing or resizing it with learned potentials"}, "ground_state": {"method": "r²SCAN+rVV10", "program": "dft", "energy_above_hull_meV_per_atom": 0, "magnetic_order": "none"}, "notes_on_the_results": {"notes": ["By Löwdin's projections, Sb's valence shell holds 1.52 s and 3.95 p electrons, of which the p orbital along the axis of Vzz holds 1.30 electrons, and the two across it 1.32 each on average. These counts move charge from anions to cations, so they compare only between sites with like neighbours, and to about 0.03 electron. In our tests an imbalance of under 0.2 electron followed the gradient poorly. In a few test crystals an s electron was worth about −19 mm/s of shift, and a p electron +1."]}, "run_times": {"this_property": ["r²SCAN+rVV10 single point with electric field gradients, 2 runs (32 atoms): 82 s (90 k-points) and 98 s (54 k-points) on 16 vCPUs (Intel Xeon).", "r²SCAN+rVV10 single point (32 atoms, 72 k-points): 2.6 min on 16 vCPUs (Intel Xeon).", "Together these used 89 vCPU-minutes."]}}